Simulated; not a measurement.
{"material": "AlN with Zr on 18.8% of the cation sites and compensating vacancies on 6.25% of the cation sites, stress-free", "series": ["AlN with 9 X on cation sites and 3 cation vacancies, in a cell of 48 formula units, stress-free: the element X changes", "AlN with 3n Zr on cation sites and n cation vacancies, in a cell of 48 formula units, stress-free: the number n changes", "Wurtzites with 9 Zr on cation sites and 3 cation vacancies, in a cell of 48 formula units, stress-free: the host changes"], "method": "Plane-wave PAW DFT in our DFT code, with static nuclei, in a neutral periodic cell of 48 formula units, Al36Zr9N48. Structures were searched with the learned potential PET-MAD, which also proposed the steps, and relaxed on r²SCAN+rVV10's forces at the k-point (¼, ¼, ¼). Values in r²SCAN, PBEsol and LDA are each relaxed again in that functional, on its own lattice, and HSE06's are single points on the r²SCAN+rVV10 structures. Energies, gaps and charges are taken on four k-points that include Γ, after a search for lower electronic states, which also tries spin in the main method, and in the others if the gap is narrow. A gap is between the last filled and the first empty level there, a defect's included. The smooth cutoff is centred at 570 eV, or 510 eV in HSE06. The cell's size and c/a are free, and it keeps its hexagonal shape. The cations are in one fixed quasi-random arrangement. Coordinations are Hoppe's effective ones, with their weighted bond lengths. The dopants' and vacancies' sites aren't searched again in the reversed state, so it can differ in energy. Uniform reversal is a climbing elastic band on which the columns of atoms along c are held in step. The atoms are otherwise free. A barrier is its top over the starting state. That top wasn't tested for a second unstable direction, so a lower way may lie beside it. The polarisation is half the charge that a reversal moves along c, by Berry phases. Those phases, and the images' and the reversed state's energies, are at (¼, ¼, ¼). The steepest slope is the field along c at which the band's own path would run downhill throughout. Nothing is relaxed in a field, so it only estimates the intrinsic coercive field. Real films switch by nuclei and moving walls, at lower fields. The free path holds no atoms, and its barrier depends on the cell's size. It was searched with PET-MAD, on which its way between the saddles rests. The other methods have only the saddle that is highest in the main one.", "known_errors": ["The checks against measurements give mean differences, for r²SCAN+rVV10 unless another method is named. Our marks were set beforehand. A value's is in brackets, and changes between compositions or stresses have to be within 50% of their size, with 80% going the right way.", "The polarisation, against the remanent one of AlScN, AlBN, AlYN, AlGdN, GaScN and ZnMgO films: 7% off on 15 values (mark 10%); the changes are 37% off; 6 of 6 go the right way. This met our marks.", "The steepest slope of a uniform reversal's energy against its polarisation, in stress-free cells, against alloy films' coercive fields: 4.0 times as large on 9 values (mark 50%). This missed our marks. In clamped AlScN it's 6 times. Films switch by nuclei and moving walls.", "That slope's relative changes, against those of coercive fields: the changes are 39% off; 12 of 14 go the right way. This met our marks.", "Barriers have no measured values. Other dopants weren't checked, nor the effects of vacancies.", "VASP's r²SCAN+rVV10 differs by 1% on 6 barriers (of 228 meV per formula unit on average).", "In undoped crystals, on 24 barriers (of 409 meV per formula unit on average), the differences from the RPA are 3% for r²SCAN+rVV10, 4% for r²SCAN, 8% for PBEsol, 4% for LDA and 2% for HSE06.", "The free path is searched twice, the second time harder, and the lower sound one is kept. ", "Our DFT code warns that the Berry phases' mesh is coarse, but 2×2×4 k-points changed 7 polarisations by 0.2% at most.", "Another quasi-random arrangement of the dopants changed 12 uniform barriers by 4% on average, and 19 meV per formula unit at most."], "starting_state": {"r²SCAN+rVV10": {"a_A": 3.221, "c_A": 4.964, "c_over_a": 1.541, "mean_u": 0.4008, "least_and_most_buckling_of_a_column_A": [0.09, 0.63], "volume_per_cation_site_A3": 22.3, "by_element": {"Al": {"coordination": 4.0, "bond_A": 1.897, "bader_charge_e": 2.5}, "Zr": {"coordination": 4.1, "bond_A": 2.083, "bader_charge_e": 2.32}, "N": {"coordination": 3.6, "bond_A": 1.919, "bader_charge_e": -2.31}}}, "gap_eV": {"r²SCAN+rVV10": 2.7, "HSE06": 3.52}}, "uniform_reversal": {"by the layered hexagonal structure": {"motion": "Each buckled layer flattens, and buckles the other way.", "barrier_meV_per_formula_unit": {"r²SCAN+rVV10": 111.8, "r²SCAN": 119.9, "PBEsol": 77.9, "LDA": 76.1, "HSE06": 104.8}, "polarisation_uC_per_cm2": {"r²SCAN+rVV10": 109.4, "r²SCAN": 109.5, "PBEsol": 107.0, "LDA": 108.3}, "steepest_slope_as_a_field_there_and_back_MV_per_cm": {"r²SCAN+rVV10": [17.4, 16.5], "r²SCAN": [18.6, 17.7], "PBEsol": [13.1, 12.4], "LDA": [13.3, 12.5]}, "reversed_state's_energy_meV_per_formula_unit": {"r²SCAN+rVV10": 6.4, "r²SCAN": 5.6, "PBEsol": 6.4, "LDA": 7.2}, "r²SCAN+rVV10": {"anions'_mean_travel_against_the_cations_A": 1.031, "effective_charge_of_an_anion_over_that_travel_e": -2.95, "images": {"charge_switched_uC_per_cm2": [0.0, 6.1, 15.3, 29.5, 50.4, 80.4, 121.6, 150.4, 174.8, 192.4, 204.4, 212.5, 218.8], "energy_meV_per_formula_unit": [0.0, 7.6, 29.4, 60.7, 90.1, 106.9, 111.7, 105.5, 85.2, 57.7, 31.5, 13.4, 6.4], "largest_force_left_eV_per_A": 0.04}}, "top": {"r²SCAN+rVV10": {"a_A": 3.378, "c_A": 4.319, "c_over_a": 1.278, "mean_u": 0.5134, "least_and_most_buckling_of_a_column_A": [-0.2, 0.01], "volume_per_cation_site_A3": 21.35, "by_element": {"Al": {"coordination": 4.3, "bond_A": 1.945, "bader_charge_e": 2.52}, "Zr": {"coordination": 4.6, "bond_A": 2.091, "bader_charge_e": 2.33}, "N": {"coordination": 4.1, "bond_A": 1.971, "bader_charge_e": -2.32}}}, "gap_eV": {"r²SCAN+rVV10": 2.13, "HSE06": 2.86}}}}, "lowest_free_path_found": {"search": "PET-MAD relaxed 10 paths, towards 1 reversed state. The one that was kept, by its r²SCAN+rVV10 top, began as the route by the layered hexagonal structure, taken by single columns. It has 19 high summits in PET-MAD, of which r²SCAN+rVV10 refined 1.", "barrier_meV_per_formula_unit": {"r²SCAN+rVV10": 58.7, "r²SCAN": 54.1, "PBEsol": 56.8, "LDA": 60.2, "HSE06": 53.8}, "r²SCAN+rVV10": {"barrier_eV_per_cell": 2.82, "barrier_over_the_lowest_uniform_one": 0.53, "columns_at_the_top": {"under a fifth of the way": 6, "on their way": 3, "over four fifths of the way": 15}}, "top": {"r²SCAN+rVV10": {"a_A": 3.22, "c_A": 5.083, "c_over_a": 1.579, "mean_u": 0.5452, "least_and_most_buckling_of_a_column_A": [-0.69, 0.71], "volume_per_cation_site_A3": 22.82, "by_element": {"Al": {"coordination": 3.9, "bond_A": 1.892, "bader_charge_e": 2.5}, "Zr": {"coordination": 4.1, "bond_A": 2.075, "bader_charge_e": 2.32}, "N": {"coordination": 3.6, "bond_A": 1.915, "bader_charge_e": -2.31}}}, "gap_eV": {"r²SCAN+rVV10": 3.02, "HSE06": 3.86}}}, "changes": {"from": "AlN, stress-free", "the barrier to uniform reversal by the layered hexagonal structure, in meV per formula unit": {"r²SCAN+rVV10": -114.4, "r²SCAN": -114.9, "PBEsol": -116.6, "LDA": -118.0, "HSE06": -118.8, "methods_agree_on_the_sign": "yes"}, "the barrier on the lowest free path found, in meV per formula unit": {"r²SCAN+rVV10": -36.3, "r²SCAN": -37.3, "PBEsol": -35.7, "LDA": -35.8, "HSE06": -38.2, "methods_agree_on_the_sign": "yes"}, "the polarisation that reverses by the layered hexagonal structure, in μC/cm²": {"r²SCAN+rVV10": -25.6, "r²SCAN": -25.2, "PBEsol": -26.8, "LDA": -27.7, "methods_agree_on_the_sign": "yes"}}, "r²SCAN+rVV10_structure_at_the_top_by_the_layered_hexagonal_structure": {"cell_A": [[10.135, 0.0, 0.0], [0.0, 11.703, 0.0], [0.0, 0.0, 8.638]], "fractional_positions": {"Al": "0.9948 0.0040 0.9643; 0.1593 0.2505 0.9679; 0.9981 0.1631 0.2213; 0.1555 0.4153 0.2066; 0.9989 0.0022 0.4782; 0.1578 0.2511 0.4732; 0.9980 0.1657 0.7212; 0.1596 0.4102 0.7292; 0.9981 0.5005 0.9559; 0.0047 0.6732 0.1962; 0.1488 0.9198 0.2028; 0.0004 0.5053 0.4844; 0.1499 0.7560 0.4741; 0.0018 0.6697 0.7418; 0.1582 0.9174 0.7388; 0.5032 0.2565 0.0081; 0.3225 0.1773 0.2197; 0.5037 0.2505 0.4402; 0.3318 0.1703 0.7219; 0.3389 0.4881 0.9794; 0.5112 0.7473 0.9674; 0.5033 0.7548 0.4681; 0.5090 0.9179 0.7067; 0.8306 0.2481 0.9595; 0.6704 0.1617 0.2343; 0.6709 0.9961 0.4612; 0.8330 0.2456 0.4829; 0.6646 0.1609 0.7119; 0.8362 0.4169 0.7192; 0.6652 0.4988 0.9831; 0.8395 0.7502 0.9569; 0.8451 0.9183 0.2346; 0.6698 0.4980 0.4614; 0.8436 0.7496 0.4848; 0.6740 0.6674 0.7170; 0.8345 0.9182 0.7118", "Zr": "0.3347 0.0022 0.9815; 0.3333 0.9999 0.4570; 0.5085 0.4049 0.7286; 0.3194 0.6787 0.1981; 0.3363 0.4904 0.4454; 0.3254 0.6702 0.7312; 0.6680 0.9960 0.9939; 0.8426 0.4125 0.2231; 0.6738 0.6759 0.2245", "N": "0.9973 0.0047 0.2289; 0.1547 0.2542 0.2252; 0.9982 0.1659 0.4821; 0.1532 0.4115 0.4796; 0.9946 0.0035 0.7261; 0.1623 0.2470 0.7281; 0.9936 0.1683 0.9724; 0.1599 0.4141 0.9706; 0.0098 0.5111 0.2275; 0.1484 0.7649 0.2477; 0.9972 0.6632 0.4858; 0.1558 0.9188 0.4859; 0.0006 0.4976 0.7261; 0.1552 0.7578 0.7091; 0.9851 0.6567 0.9670; 0.1548 0.9291 0.9681; 0.2958 0.0178 0.2245; 0.4995 0.2252 0.2272; 0.3299 0.1837 0.4767; 0.5159 0.4097 0.4804; 0.3322 0.0045 0.7264; 0.5017 0.2331 0.7330; 0.3306 0.1849 0.9784; 0.5056 0.4154 0.9755; 0.3102 0.4988 0.2152; 0.4972 0.7530 0.2316; 0.3337 0.6701 0.4737; 0.5113 0.9142 0.4944; 0.3229 0.4875 0.7359; 0.5114 0.7517 0.7184; 0.3649 0.6500 0.9696; 0.5015 0.9029 0.9643; 0.6901 0.0031 0.2351; 0.8350 0.2372 0.2338; 0.6665 0.1653 0.4767; 0.8357 0.4152 0.4839; 0.6735 0.0005 0.7201; 0.8297 0.2493 0.7216; 0.6674 0.1752 0.9808; 0.8348 0.4121 0.9696; 0.6757 0.5024 0.2267; 0.8515 0.7595 0.2310; 0.6716 0.6656 0.4826; 0.8383 0.9148 0.4806; 0.6810 0.5053 0.7308; 0.8345 0.7537 0.7236; 0.6735 0.6677 0.9702; 0.8445 0.9100 0.9762"}}, "run_times": ["one route's r²SCAN+rVV10 relaxations and elastic bands in our DFT code, with starts and steps from PET-MAD (93 atoms): 746 s on 8 vCPUs (AMD EPYC).", "a search for paths with PET-MAD, and its r²SCAN+rVV10 saddles in our DFT code, 2 runs (93 atoms): 1,802 to 5,833 s each on 16 vCPUs (AMD EPYC).", "r²SCAN+rVV10 single points in our DFT code, with a search for lower electronic states and Bader charges (93 atoms): 398 s on 16 vCPUs (Intel Xeon).", "the phases, bands and saddle relaxed again in r²SCAN, in our DFT code, with steps from PET-MAD (93 atoms): 640 s on 8 vCPUs (AMD EPYC).", "r²SCAN single points in our DFT code, with a search for lower electronic states (93 atoms): 155 s on 16 vCPUs (AMD EPYC).", "the phases, bands and saddle relaxed again in PBEsol, in our DFT code, with steps from PET-MAD (93 atoms): 316 s on 8 vCPUs (AMD EPYC).", "PBEsol single points in our DFT code, with a search for lower electronic states (93 atoms): 39 s on 16 vCPUs (AMD EPYC).", "the phases, bands and saddle relaxed again in LDA, in our DFT code, with steps from PET-MAD (93 atoms): 457 s on 8 vCPUs (AMD EPYC).", "LDA single points in our DFT code, with a search for lower electronic states (93 atoms): 49 s on 16 vCPUs (AMD EPYC).", "HSE06 single points in our DFT code, with a search for lower electronic states (93 atoms): 39 s on one H200.", "r²SCAN+rVV10 single points in our DFT code, with a search for lower electronic states and Berry phases (93 atoms): 211 s on 16 vCPUs (AMD EPYC).", "r²SCAN single points in our DFT code, with a search for lower electronic states and Berry phases (93 atoms): 209 s on 16 vCPUs (AMD EPYC).", "PBEsol single points in our DFT code, with a search for lower electronic states and Berry phases (93 atoms): 58 s on 16 vCPUs (AMD EPYC).", "LDA single points in our DFT code, with a search for lower electronic states and Berry phases (93 atoms): 42 s on 16 vCPUs (AMD EPYC)."]}